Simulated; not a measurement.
{"formula": "Na3Ce3TiS8", "space_group": "R-3m", "property": "electric field gradients and quadrupole couplings", "method": {"name": "r²SCAN", "program": "dft", "known_error": "In our tests on 74 crystals, none a known magnet or with a U, 83 quadrupole couplings lay typically 10% from the measured ones, but small ones can be far off, and in four salts with nearly degenerate d orbitals Fe's Mössbauer splittings were mostly 1.6 to 3 times too large."}, "notes": ["The gradients are for atoms at rest. Vzz is the tensor's principal value of largest size. A coupling is the size of eQVzz/h, for the isotope's tabulated quadrupole moment Q (Stone, IAEA, INDC(NDS)-0833, 2021). A site's number counts its element's sites in the structure's order.", "Spin–orbit coupling is left out, which can move the gradients at and beside Ce. In our tests it moved some heavy elements' by next to nothing, and Bi's in Bi₂Se₃ by over half.", "The gradients are those of the magnetic state, whose order, uneven filling of the orbitals or slight distortion can give a site a gradient or an asymmetry that the structure's symmetry forbids. Where it makes a site's atoms differ, the largest is given. An NQR line leaves out the hyperfine field of that order, which would split it.", "The remaining notes are on the crystal's structure and ground state.", "r²SCAN leaves the 4f electron of trivalent Ce at the Fermi level, which can make an insulator a metal. A partly filled 4f shell has several states in r²SCAN, and a calculation can end in one that is up to 0.1 eV per atom above the lowest.", "r²SCAN can give a metal moments that are too large, or that the real one lacks, and can choose the wrong order."], "caution": "Some of these results are doubtful; see the notes after them.", "structure": {"cell": {"a": 8.072, "c": 19.891}, "sites": [["Na", "9d", 0.5, 0, 0.5], ["Ce", "9e", 0.5, 0, 0], ["Ti", "3a", 0, 0, 0], ["S", "6c", 0, 0, 0.2535], ["S", "18h", 0.1479, 0.8521, 0.0712]], "relaxed_in": "r²SCAN", "starting_structure": "a calculated one from the Alexandria database"}, "values": {"sites": {"Na": {"Vzz_1e21_V_per_m2": 0.25, "asymmetry": 0.93, "Vzz_axis": "at right angles to c", "isotope": "23Na", "quadrupole_coupling_size_MHz": 0.625, "highest_NQR_line_MHz": 0.355}, "Ce": {"Vzz_1e21_V_per_m2": null}, "Ti": {"Vzz_1e21_V_per_m2": -0.62, "asymmetry": 0.0, "isotope": "49Ti", "quadrupole_coupling_size_MHz": 3.69, "highest_NQR_line_MHz": 0.791}, "S1": {"Vzz_1e21_V_per_m2": 1.01, "asymmetry": 0.0, "isotope": "33S", "quadrupole_coupling_size_MHz": 1.7, "highest_NQR_line_MHz": 0.849}, "S2": {"Vzz_1e21_V_per_m2": 3.36, "asymmetry": 0.24, "isotope": "33S", "quadrupole_coupling_size_MHz": 5.63, "highest_NQR_line_MHz": 2.84}}}, "ground_state": {"method": "r²SCAN", "program": "dft", "energy_above_hull_meV_per_atom": 41, "magnetic_order": "ferromagnetic", "kind_of_order_is_decided_in_this_method": false}, "notes_on_the_results": {"notes": ["In 10²¹ V/m², Vzz comes out as +7.39 (asymmetry 0.13) at Ce. That isn't given as a value, since the f shell may be partly filled, and this calculation can't be relied on for which of its orbitals are filled.", "At Ti, S1 and S2, a coarser mesh of k-points may change the gradient by up to a quarter, or by 0.04 × 10²¹ V/m² where it is small.", "Where the asymmetry is near 1, Vzz's sign and axis say little.", "The remaining notes are on the crystal's structure and ground state.", "The magnetic order is undecided, since the states that were compared may fill their orbitals differently."]}, "run_times": {"this_property": ["r²SCAN single point with electric field gradients, 2 runs (15 atoms, spin-polarised): 7.9 min (6×6×6 k-mesh) and 12 min (8×8×8 k-mesh) on 16 vCPUs (Intel Xeon)."]}}